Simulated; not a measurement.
{"formula": "YPO4", "space_group": "I4_1/amd", "property": "the gap in a hybrid whose exact exchange follows the crystal's screening at every distance", "method": {"name": "a range-separated dielectric-dependent hybrid, starting from the crystal as relaxed in r²SCAN", "program": "dft", "run_in": "DD-RSH-CAM with spin–orbit coupling", "in_general": "DD-RSH-CAM (Chen et al., 2018, Phys. Rev. Materials 2, 073803) has full exact exchange at short range, and at long range a share 1/ε∞, by r²SCAN. Elements beyond Ni bring spin–orbit coupling, except beside some lanthanides. Zero-point motion is omitted. On 37 semiconductors without O or Cu, at measured cells, its mean error was 0.16 eV, and plain HSE06's 0.22. Many oxides' gaps are 0.5 to 1 eV too wide. The DFT code gives the permittivity, the screening and the levels. Our own scripts fit the range, and find the band edges, taking levels between the k-mesh's points from a like hybrid of shorter range.", "caveats": ["DD-RSH-CAM tends to overestimate gaps over 10 eV. In our tests four that it put at 13.7 to 23.7 eV were 0.6 to 2.1 eV too wide, with zero-point motion allowed for."]}, "notes": ["The DFT code calculated the crystal as relaxed in r²SCAN, with no atom moved, and made its orbitals self-consistent in the dielectric-dependent hybrid DD-RSH-CAM. Here its share of exact exchange falls from 100% at short range to 32.1% at long range, and the rest is PBE's. The share is half way down when two electrons are 0.32 Å apart.", "DD-RSH-CAM tends to overestimate gaps over 10 eV. In our tests four that it put at 13.7 to 23.7 eV were 0.6 to 2.1 eV too wide, with zero-point motion allowed for."], "values": {"band_gap_by_DD-RSH-CAM_in_eV": 10.04, "excess_of_the_least_direct_gap_over_the_band_gap_by_DD-RSH-CAM_in_eV": 0.03, "electronic_permittivity_by_r²SCAN": 3.12, "inverse_range_of_the_screening_in_Å⁻¹": 1.47}, "structure": {"origin_choice": 2, "cell": {"a": 6.904, "c": 6.026}, "sites": [["Y", "4a", 0, 0.75, 0.125], ["P", "4b", 0, 0.25, 0.375], ["O", "16h", 0, 0.0754, 0.2157]], "relaxed_in": "r²SCAN", "starting_structure": "a measured one from the Crystallography Open Database"}, "notes_on_the_results": {"notes": ["The share at long range is the inverse of the electronic permittivity, which by perturbation theory in r²SCAN is 3.12, the mean of the principal values 3.00, 3.00 and 3.36.", "The inverse range, μ = 1.47 Å⁻¹, is fitted to the screening, as calculated at 602 wavevectors in the random-phase approximation on r²SCAN's bands.", "Band gap in DD-RSH-CAM, with spin–orbit coupling: 10.04 eV, indirect, from Γ to a point near k = (0.33, 0.33, 0). The least direct gap is 10.07 eV, at Γ. Without the coupling the band gap is the same. Here k is in the reciprocal axes of the conventional cell."]}, "run_times": {"this_calculation": ["r²SCAN DFPT permittivity and Born charges with their ground state (12 atoms, 4×4×4 k-mesh, further k-points of its own for the field's response): 10 s on 4 vCPUs (Intel Xeon).", "RPA@r²SCAN dielectric matrix at one q-point with its ground state (12 atoms, 4 k-points, 1,289 empty bands, 150 eV screening cutoff): 20 s on 16 vCPUs (Intel Xeon).", "DD-RSH-CAM single point (12 atoms, 32 k-points): 20 s on 16 vCPUs (Intel Xeon).", "DD-RSH-CAM's screened stand-in single point with band energies (12 atoms, 32 k-points, bands at 3 k-points): 36 s on 16 vCPUs (Intel Xeon).", "r²SCAN+SOC single point with band energies (12 atoms, 45 k-points, with a search for the band edges over many further k-points): 7 s on 16 vCPUs (AMD EPYC).", "DD-RSH-CAM+SOC single point (12 atoms, 32 k-points): 42 s on 16 vCPUs (AMD EPYC).", "DD-RSH-CAM's screened stand-in+SOC single point with band energies (12 atoms, 32 k-points, bands at 2 k-points): 57 s on 16 vCPUs (AMD EPYC).", "Together these used 49 vCPU-minutes."]}}